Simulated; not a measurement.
{"formula": "YCuF5", "space_group": "C2/c", "property": "lattice thermal conductivity", "of": {"temperature_K": 600}, "method": {"name": "the phonons' Boltzmann equation with three-phonon, four-phonon and isotope scattering but none by spins, and wave-like tunnelling between branches, on forces from r²SCAN", "program": "The DFT code, phono3py 4.13 and FourPhonon 1.3, with our own scripts for the force constants", "known_error": "In our tests near 300 K, some in PBEsol, crystals that were too anharmonic for this method or had imaginary modes came out at 0.3 to 4 times the measured value."}, "notes": ["The crystal is taken as perfectly ordered, and any mixing of its elements on one kind of site, as in a solid solution, would usually lower the conductivity, and greatly if their masses differ widely.", "The forces are those of the antiferromagnetic state that was calculated, at 0 K. Heat that the spins carry is left out, and so is their scattering of phonons. That scattering would lower the lattice's part, above all where the spins are disordered. In our test at 300 K, MnF₂, MnO and MnTe, and NiO and Fe₂O₃ with a U, came out at 0.7 to 1.4 times their measured conductivities, but Cr₂O₃ at 3.4 times.", "An element's sites are numbered in the order in which the structure lists them.", "Wavevectors q are in the reciprocal axes of the conventional cell.", "The remaining notes are on the crystal's structure and ground state.", "r²SCAN can choose the wrong magnetic order, or give one to a crystal that really has none."], "caution": "Some of these results are doubtful; see the notes after them.", "structure": {"cell": {"a": 8.7, "b": 7.006, "c": 7.213, "beta": 113.21}, "sites": [["Y", "4e", 0, 0.4404, 0.25], ["Cu", "4a", 0, 0, 0], ["F", "4e", 0, 0.1115, 0.25], ["F", "8f", 0.0156, 0.3244, 0.9635], ["F", "8f", 0.2305, 0.0389, 0.6238]], "relaxed_in": "r²SCAN", "starting_structure": "a calculated one from the Alexandria database"}, "values": {"conductivity_W_per_m_K": null}, "ground_state": {"method": "r²SCAN", "program": "dft", "energy_above_hull_meV_per_atom": 61, "magnetic_order": "antiferromagnetic"}, "notes_on_the_results": {"notes": ["The conductivity isn't settled, since at 600 K the calculated widths of its phonons are on average 13.4% of their frequencies, and we trust this perturbation theory only up to 8%. Without four-phonon scattering, whose calculated rates are unsure once they are so high, the mean width would be 8.3%. The fitted force constants give no imaginary phonon.", "The solution itself came to 1.62 W/(m K), as a mean over directions. That and the figures below may be far off, and count as no values. In our tests, crystals that were too anharmonic mostly came out at 0.4 to 0.9 times their measured conductivities, but CuI at 4 times. The force constants were fitted to the forces in 100 randomly displaced supercells, with Born charges found by perturbation theory with PBEsol+U, on the crystal as relaxed in that, with a U of 7 eV on Cu.", "By direction, the solution came to 1.99 W/(m K) along a, 1.08 along b and 1.77 along c.", "The heat capacity is 2.76 MJ/(m³ K). In displacements as large as classical thermal motion's, the cubic forces are 28% of the harmonic ones. The strongest bonds set that figure, which says little of a loosely held atom. Over all the modes, most of which carry little heat, the phonons' widths are on average 13.4% of their frequencies, and would be 8.3% without four-phonon scattering. Four-phonon collisions make 34% of the scattering of those that carry the heat.", "Half of the heat is carried by phonons below 78 cm⁻¹, and nine tenths below 331, in a spectrum that reaches 654 and whose widest gap runs from 494 to 533. Half is carried by free paths of over 1.3 nm, in modes that hold 3.1% of the heat capacity. Half is carried by phonons that are faster than 2.5 km/s, and half by those that live longer than 0.49 ps. These medians follow whichever modes still carry the heat, so more scattering can raise them.", "By frequency, in steps of 50 cm⁻¹ from zero, the shares of the heat are 29, 31, 12, 6, 5, 5, 4, 3 and 2%, with 3% above 450. By branch, counted from the lowest at each wavevector, the first 6 carry 22, 10, 10, 11, 4 and 4%, and the other 36 together 40%.", "These are the 8 modes with the largest shares of the heat on this mesh of 490 wavevectors, each with its number of equivalent wavevectors, its frequency, speed and lifetime, and their joint share: branch 4 at q = (0, 0, 1/7), ×2, 42 cm⁻¹, 5.7 km/s, 4.5 ps, 2.6%; branch 1 at q = (0, 0, 1/7), ×2, 20 cm⁻¹, 2.9 km/s, 15 ps, 2.3%; branch 1 at q = (0, 2/7, 1/7), ×4, 37 cm⁻¹, 5.4 km/s, 2.6 ps, 1.9%; branch 2 at q = (0, 1/7, 0), ×2, 19 cm⁻¹, 2.7 km/s, 12 ps, 1.5%; branch 1 at q = (0, 1/7, 0), ×2, 13 cm⁻¹, 1.8 km/s, 24 ps, 1.4%; branch 1 at q = (1/5, 1/7, 0), ×4, 25 cm⁻¹, 2.5 km/s, 5.7 ps, 1.2%; branch 1 at q = (0, 1/7, 1/7), ×4, 25 cm⁻¹, 2.4 km/s, 6.6 ps, 1.2%; branch 2 at q = (1/5, 1/7, 0), ×4, 36 cm⁻¹, 4.3 km/s, 1.7 ps, 1.0%. The modes nearest Γ also stand for the longer waves that the mesh misses, so their shares, and those of the lowest frequencies, depend on the mesh. The four-phonon rates are sampled at random, so the lifetime and share of a mode that is scattered mostly that way can be far off.", "It would be 43% higher without four-phonon scattering, the same with one isotope of each element, and 1% lower by relaxation times, which treat every collision as resisting the flow. Tunnelling between modes gives 49% of it, or 0.79 W/(m K), which is left out of the shares of the heat above. Our own correction for the longest sound waves, which phono3py's mesh samples poorly, gives 4% of the conductivity. In grains of 100 nm, whose walls scatter every phonon, it is 1.57 W/(m K), or 97% as much. That includes 0.79 W/(m K) of tunnelling, which was calculated again with the walls' scattering added to the modes' widths. Of the heat in those grains, tunnelling aside, half is carried below 82 cm⁻¹ and nine tenths below 339, and the lowest three branches carry 38%. With tunnelling, the conductivity within such a grain is 1.95 W/(m K) along a, 1.04 along b and 1.71 along c. Tunnelling isn't calculated again for the mean values without four-phonon scattering and with one isotope of each element, but is held at 0.79 W/(m K).", "By the fitted force constants, the lowest optical mode at Γ is 22 cm⁻¹, with 99% of its kinetic energy on F (53% on F3 and 45% on F2); and the lowest mode of the waves that double the cell, at q = (1/2, 1/2, 0), is 32 cm⁻¹, with 99% of its kinetic energy on F (55% on F3 and 27% on F1). Under 40 cm⁻¹ the fit can be off by tens of cm⁻¹, and can hide a weak instability. A mode can be low because its atoms are heavy, so these shares needn't show which atom is held most loosely.", "At 600 K its phonons are strongly damped. Heat then also shifts their frequencies, which is left out, and can change the value by a third or more.", "In its harmonic spectrum, by frozen waves, a mode at Γ or on the zone's boundary is too soft, beside the calculation's noise, to be sure of its frequency or that it's real.", "The remaining notes are on the crystal's structure and ground state.", "Without a U, the gap in r²SCAN of a compound with moments on an open d shell can be several times too narrow."]}, "run_times": {"this_property": ["Drawing of randomly displaced supercells: 3 s on 4 vCPUs (AMD EPYC).", "r²SCAN single point, 104 runs (spin-polarised): from 11 s (42 atoms, 12 k-points) to 53 s (70 atoms, 18 k-points) on 16 vCPUs (AMD EPYC), summing to 42 min.", "PBEsol+U single point, 4 runs (14 atoms, spin-polarised): from 9 s (32 k-points, light settings) to 15 s (48 k-points) on 4 vCPUs (AMD EPYC), summing to 47 s.", "PBEsol+U single point (14 atoms, 243 k-points, spin-polarised): 20 s on 16 vCPUs (AMD EPYC).", "PBEsol+U search for the lowest filling of the orbitals, 2 runs (14 atoms, spin-polarised, light settings): 7 s (16 k-points) and 16 s (12 k-points) on 4 vCPUs (AMD EPYC).", "PBEsol+U relaxation (14 atoms, 48 k-points, spin-polarised, 6 steps): 14 s on 16 vCPUs (AMD EPYC).", "PBEsol+U single point with band energies, 2 runs (14 atoms, 243 k-points, spin-polarised): 24 s (bands at 78 k-points) and 28 s (bands at 191 k-points) on 16 vCPUs (AMD EPYC).", "PBEsol+U DFPT permittivity and Born charges with their ground state (14 atoms, 48 k-points, further k-points of its own for the field's response, spin-polarised): 42 s on 16 vCPUs (AMD EPYC).", "phono3py and FourPhonon, phonon Boltzmann transport with three-phonon scattering and randomly sampled four-phonon processes, after a fit of force constants to given forces (14 atoms, 490 three-phonon q-points): 12 min on 16 vCPUs (AMD EPYC).", "Together these used 15 vCPU-hours."]}}